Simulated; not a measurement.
{"property": "XPS core-level shifts at a defect", "host": "4H-SiC", "formula": "SiC", "space_group": "P6_3mc", "defect": "a vacancy of Si", "symbol": "v_Si(-4)", "charge": -4, "series": ["Core-level shifts of the host's atoms around native defects in 4H-SiC"], "method": "Every value is calculated by DFT, and not measured, in the plane-wave PAW program VASP 6.6.1. The cell has 160 sites, on a lattice from r²SCAN in our DFT code, with one mean-value k-point, a cutoff of 410 eV and the PAW files C and Si_GW. The start is the lowest state of this charge in an earlier search of many sites, shapes and spins, in r²SCAN and HSE06. Its relaxation is in the meta-GGA r²SCAN, as a closed shell. That state's bonds, charges and core levels are used to choose at most three atoms, within 5.5 Å of the defect. On that structure, r²SCAN, the screened hybrid HSE06 and the GGA PBEsol give each one's binding energy as the difference of two total energies (ΔSCF), without and with a whole core hole. Its electron leaves the cell, the valence electrons relax, and the atoms and the other core electrons are held. The hole has no spin, and there is no spin–orbit coupling. Such an energy holds a constant of the PAW file, so only its shift is given, from a reference in the same supercell. Our own code aligns each cell with the perfect one by its far atoms' core levels, and takes out the potential of a charged defect's images, as Kumagai and Oba's point charges (Phys. Rev. B 89, 195205) in the crystal's calculated static permittivity. Bader charges are from critic2, with the smooth valence density summed in the whole density's basins, so they can differ from all-electron ones. The warm-ups start from neutral atoms' density, which in a charged cell draws a harmless warning from VASP's mixer (BRMIX).", "definitions": "A positive shift is to a higher binding energy. It's that between two peaks of one sample, with one Fermi level, in the limit of few defects. A defect that moves the Fermi level also moves all the peaks together, which isn't counted. A charged defect's own potential is counted, with no screening by free carriers or by a nearby defect of the other sign. The initial-state part is from the Kohn–Sham core level in the ground state, and the screening part is the rest, which is negative where the electrons screen the hole better than at the reference. The final state is the one that an SCF with a closed shell reached, and there are no satellites, widths or intensities. Few atoms lie beside a dilute defect, so a shift doesn't show that its peak could be seen. A small v is a vacancy.", "lab_check": "This method missed its lab check, whose mark was a mean miss of 25%. On 36 shifts of a host's atom with one or two known bonds changed, r²SCAN's mean miss was 0.63 eV, or 56% of the measured shifts' mean size (59% in HSE06 and 52% in PBEsol). Of the 34 that were measured at 0.3 eV or more, it gave 33 the right sign and 1 almost no shift, but it gave the smaller shift of Si–H in silicon the wrong sign. All are lines of O, C, Si, Ge or As, so no metal's line was checked, and none was measured at a lone defect in a bulk crystal. They are of the same bond at a surface, at an interface or in a film, where its strain, screening and charge differ. Our shift was too large in 13 of the 14 where our defect was charged (mostly O–H), and too small in 15 of the 22 where it was neutral. On 6 shifts between two forms of a guest, mostly in heavily doped or implanted samples, r²SCAN's mean miss was 2.55 eV (89%), with every sign right. Most of that miss is from two shifts in SiO₂ between forms of opposite charge, which it made about 2.5 times too large.", "known_error": "In our tests in r²SCAN, a cell about twice as large moved 35 shifts at 16 charged defects by a mean 0.02 eV (1.5% of their mean size) and at most 0.08, and 12 shifts at 6 neutral ones by a mean 0.04 eV (6%) and at most 0.15, at a deep defect in silicon. A cutoff of 600 eV with harder PAW files for the light elements moved 20 shifts by a mean 0.01 eV (0.7%). Like atoms' core levels in the perfect cells differ by up to 0.04 eV, and mostly by under 0.01, so a shift of under 0.1 eV means little. Searching 61 defects again, with three times the random moves, found a lower state at 7 of their 183 stable charges (4%).", "notes": ["In our tests on a few gas molecules, the frozen core of this PAW file for Si made Si 2p shifts about 10% larger than all-electron ΔSCF's in PySCF with bonds to F or Cl, and about 20% with bonds to O."], "lines": [{"line": "C 1s", "atom": "C2", "which": "the C whose bonds the defect changes most, or one of several such, which is on or near a site of its own, 2.1 Å from the nearest part of the defect", "neighbours_in_r²SCAN": "3 Si at 1.77 Å", "Bader_charge_in_r²SCAN_e": -2.65, "against": "the line of C on the same kind of site in the perfect crystal", "shift_eV": {"r²SCAN": -3.42, "HSE06": -3.47, "PBEsol": -3.26}, "shift_from_the_mean_line_of_all_its_sites_eV": {"r²SCAN": -3.45, "HSE06": -3.5, "PBEsol": -3.29}, "agreement_between_methods": "The three methods agree on the sign. They span 0.21 eV, or 6% of their mean size.", "parts_in_r²SCAN_eV": {"initial_state": -3.27, "screening": -0.15}, "alignment_and_images_included_in_r²SCAN_eV": -1.43, "reference_sites_in_r²SCAN": [{"is_this_atom's": true, "share": 0.5, "neighbours": "4 Si at 1.88 to 1.90 Å", "Bader_charge_e": -2.73, "shift_from_the_mean_eV": -0.03}, {"share": 0.5, "neighbours": "4 Si at 1.89 Å", "Bader_charge_e": -2.73, "shift_from_the_mean_eV": 0.03}]}, {"line": "Si 2p", "atom": "Si12", "which": "of the Si at and around the defect, the one with the largest initial-state shift, which is on or near a site of its own, 3.0 Å from the nearest part of the defect", "neighbours_in_r²SCAN": "4 C at 1.77 to 1.92 Å", "Bader_charge_in_r²SCAN_e": 2.73, "against": "the line of Si on the same kind of site in the perfect crystal", "shift_eV": {"r²SCAN": -1.95, "HSE06": -1.96, "PBEsol": -1.89}, "shift_from_the_mean_line_of_all_its_sites_eV": {"r²SCAN": -1.93, "HSE06": -1.94, "PBEsol": -1.87}, "agreement_between_methods": "The three methods agree on the sign. They span 0.07 eV, or 4% of their mean size.", "parts_in_r²SCAN_eV": {"initial_state": -1.93, "screening": -0.02}, "alignment_and_images_included_in_r²SCAN_eV": -1.4, "reference_sites_in_r²SCAN": [{"share": 0.5, "neighbours": "4 C at 1.88 to 1.89 Å", "Bader_charge_e": 2.74, "shift_from_the_mean_eV": -0.02}, {"is_this_atom's": true, "share": 0.5, "neighbours": "4 C at 1.89 to 1.90 Å", "Bader_charge_e": 2.73, "shift_from_the_mean_eV": 0.02}]}], "structure_in_r²SCAN": {"shape": "A 4-fold site of Si is empty. The empty site of Si is of kind 1 of 2, which has 4 C at 1.88 to 1.89 Å in the perfect crystal.", "largest_force_eV_per_Å": 0.02, "triplet_above_the_closed_shell_at_this_structure_and_k_point_eV": 1.41, "nearest_and_most_shifted_atoms": {"columns": "atom, x, y and z (Å from the defect's middle), Bader charge (e), and initial-state shift (eV; C 1s and Si 2p) from its own site in the perfect crystal, or for one of the defect's own atoms from its reference", "rows": ["C1 0.002 0.001 2.083 -2.63 -3.07", "C2 -1.706 0.978 -0.702 -2.65 -3.27", "C3 -0.003 -1.968 -0.702 -2.65 -3.26", "C4 1.715 0.988 -0.703 -2.64 -3.22", "Si5 -1.533 2.605 -0.024 +2.75 -1.88", "Si6 1.493 -2.631 -0.023 +2.75 -1.88", "Si7 -1.494 -2.637 -0.024 +2.75 -1.87", "Si8 1.538 2.613 -0.021 +2.75 -1.86", "Si9 -3.032 0.022 -0.025 +2.75 -1.87", "Si10 3.034 0.024 -0.021 +2.75 -1.86", "Si11 -1.498 -0.865 2.495 +2.73 -1.79", "Si12 -1.536 0.886 -2.465 +2.73 -1.93", "Si13 0.000 -1.774 -2.465 +2.73 -1.93", "Si14 0.000 1.730 2.498 +2.74 -1.80", "Si15 1.539 0.887 -2.466 +2.73 -1.92", "Si16 1.499 -0.864 2.500 +2.73 -1.80"]}, "primitive_cell_Å": ["3.0779 0.0000 0.0000", "-1.5390 2.6655 0.0000", "0.0000 0.0000 10.0772"], "supercell_matrix": [[0, 4, 0], [2, -1, -1], [-5, -2, 0]], "nearest_image_Å": 12.3}, "run_times": ["r²SCAN relaxation in VASP, with core levels and a triplet's single point (159 atoms): 653 s on 16 vCPUs (AMD EPYC).", "r²SCAN relaxation of the perfect cell in VASP, with core levels and Bader charges (160 atoms): 369 s on 16 vCPUs (AMD EPYC).", "r²SCAN single point in VASP, and its Bader charges in critic2, 2 runs (159 to 160 atoms): 168 to 228 s each on 16 vCPUs (AMD EPYC, Intel Xeon).", "r²SCAN single points without a core hole and with each, in VASP, from a semilocal warm-up, 3 runs (159 to 160 atoms): 345 to 752 s each on 16 vCPUs (AMD EPYC).", "HSE06 single point without a core hole, in VASP, from a semilocal warm-up, 2 runs (159 to 160 atoms): 651 to 752 s each on 16 vCPUs (AMD EPYC).", "HSE06 single point with a core hole, in VASP, from a semilocal warm-up, 6 runs (159 to 160 atoms): 397 to 810 s each on 16 vCPUs (AMD EPYC).", "PBEsol single points without a core hole and with each, in VASP, from a semilocal warm-up, 3 runs (159 to 160 atoms): 191 to 320 s each on 16 vCPUs (AMD EPYC).", "PBEsol single point without a core hole, in VASP, from a semilocal warm-up (160 atoms): 72 s on 16 vCPUs (AMD EPYC)."]}